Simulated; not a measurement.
{"formula": "AgAu5Bi", "space_group": "P4/mmm", "property": "plasma frequency and Fermi velocity", "method": {"name": "r²SCAN", "program": "The DFT code and BoltzTraP2 26.3.1", "known_error": "In our tests on 28 metals, its plasma frequencies missed the measured ones by 13% in the median and were mostly too high, most of all in the magnets Fe and FeSn, at 1.7 and 2.6 times the measured."}, "notes": ["BoltzTraP2 interpolated the bands from 360 irreducible k-points. The sums over the Fermi surface are at 300 K, without spin–orbit coupling. The plasma frequency is Drude's, unscreened. All electrons are taken to have one mean free path λ, which isn't calculated. Correlations that make electrons heavier are left out."], "values": {"plasma_frequency_eV": 6.6, "rms_fermi_velocity_1e5_m_per_s": 9.46, "resistivity_times_mean_free_path_1e-16_ohm_m2": 11.7, "lowest_plasma_frequency_eV": 6.17, "highest_plasma_frequency_eV": 7.39, "resistivity_times_mean_free_path_along_best_axis_1e-16_ohm_m2": 9.63, "resistivity_times_mean_free_path_along_worst_axis_1e-16_ohm_m2": 13.1}, "structure": {"cell": {"a": 4.05, "c": 8.694}, "sites": [["Ag", "1a", 0, 0, 0], ["Au", "1c", 0.5, 0.5, 0], ["Au", "4i", 0, 0.5, 0.2437], ["Bi", "1d", 0.5, 0.5, 0.5]], "relaxed_in": "r²SCAN", "starting_structure": "a calculated one from the Alexandria database"}, "ground_state": {"method": "r²SCAN", "program": "dft", "energy_above_hull_meV_per_atom": 63, "magnetic_order": "none"}, "notes_on_the_results": {"notes": ["The plasma frequency is 6.17 eV in the ab plane and 7.39 along c, with a root mean square of 6.60. On their own k-mesh, these sums have 0.38 states per eV and atom at the Fermi level.", "The resistivity times λ is 13.1 × 10⁻¹⁶ Ω m² in the ab plane and 9.63 along c, with a harmonic mean of 11.7."]}, "run_times": {"this_property": ["r²SCAN single point with band energies, 2 runs (7 atoms, 294 k-points): 16 s (bands at 65 k-points) and 29 s (bands at 147 k-points) on 4 vCPUs (Intel Xeon).", "r²SCAN single point with band energies, 3 runs (7 atoms, 294 k-points): from 6 s to 12 s (both of those: bands at 320 k-points) on 16 vCPUs, summing to 28 s.", "BoltzTraP2, band interpolation and Boltzmann transport, 3 runs (7 atoms): from 11 s (5 bands, 65 irreducible k-points) to 14 s (6 bands, 360 irreducible k-points) on 4 vCPUs (Intel Xeon), summing to 36 s.", "Together these used 13 vCPU-minutes."]}}